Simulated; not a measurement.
{"formula": "Ba2CuMn2F14", "space_group": "C2/c", "property": "orbital make-up of the electronic states", "method": {"name": "r²SCAN+U (U = 3 eV on Cu and 1.7 eV on Mn), with Löwdin's projections of the states", "program": "our DFT code", "known_error": "In our tests on eleven compounds of Cr to Ni, VASP's U, which acts on other orbitals than our DFT code's, gave the d states 1 to 9 points more of the valence edge, in one made the lowest empty state another band's, and moved the d states' centre up by up to 0.4 eV and the anion's p down by up to 0.6 in the five where those were compared, while another choice of orbitals often changes a share by 10 to 60% of itself."}, "notes": ["Our DFT code projects the states on free atoms' orbitals, made orthogonal by Löwdin's method, and our own script averages over energy, so counts and shares are approximate.", "A shell's centre is the mean energy of the middle 80% of its filled states, over all its element's atoms, and its marks are the means around their 10% and 90% points. Its count includes its share of the bonds, so a formally empty shell has one too.", "What a shell has below the lowest energy that is counted, as in the 2s bands of N, O and F, is left out, so its count can be short.", "Energies are from the valence-band top, and states are counted down to −12 eV, or −17 for Ba 5p. A shell may have gaps between its marks, so its centre is a mean and needn't be a level. Weight in a distant band can pull a mark far out, and the centre too.", "The U lowers the filled states of the shell that it acts on and raises the empty ones, so these figures depend on its size.", "The shares of the highest filled and the lowest empty state are means over any states that are degenerate with them. Those within 0.3 eV can differ, since a flatter band nearby can outweigh that state.", "The rest of the states lies in shells that aren't named, such as most elements' outer s, or in no orbital, as between the atoms. Most metals' empty p shells aren't projected on, so their neighbours' counts and shares take in part of that weight.", "The empty d shell of Ba is projected on for the shares, and not for the counts.", "The d shell of Ba is wide enough to take in part of the neighbours' states, so its weight in the filled states can be too high.", "These states are calculated without spin–orbit coupling, which would split Ba 5p.", "The remaining notes are on the crystal's structure and ground state.", "In our tests on five chlorides and bromides, the gap in r²SCAN with a U was up to 1.5 eV too narrow. We have tested no fluoride, whose gap may be several eV too narrow.", "r²SCAN+U can choose the wrong magnetic order, or give one to a crystal that really has none.", "Where Cu is beyond divalent, the gap and the moments can be false: r²SCAN with a U gave both to LaCuO₃, whose films are paramagnetic metals (Wang et al., arXiv:2504.07369, 2025)."], "caution": "The crystal's structure or ground state is in some doubt; see the notes after the results.", "values": {"filled_shells": {"Ba 5p": {"electrons_per_atom": 6.0, "centre_eV": -9.47, "lower_mark_eV": -9.6, "upper_mark_eV": -8.5}, "Cu 3d": {"electrons_per_atom": 9.1, "centre_eV": -2.13, "lower_mark_eV": -4.5, "upper_mark_eV": -0.2}, "Mn 3d": {"electrons_per_atom": 4.6, "centre_eV": -4.18, "lower_mark_eV": -5.6, "upper_mark_eV": -1.2}, "F 2p": {"electrons_per_atom": 5.6, "centre_eV": -2.65, "lower_mark_eV": -4.8, "upper_mark_eV": -0.9}}, "shares_within_0.3_eV_of_the_valence_band_top_percent": {"F 2p": 66, "Cu 3d": 30, "Mn 3d": 1, "Ba 5d": 1, "the rest": 2}, "shares_within_0.3_eV_of_the_conduction_band_bottom_percent": {"Mn 3d": 56, "F 2p": 33, "Cu 3d": 5, "Ba 5d": 1, "the rest": 5}, "shares_of_the_highest_filled_state_percent": {"F 2p": 76, "Cu 3d": 21, "Mn 3d": 1, "Ba 5d": 1, "the rest": 1}, "shares_of_the_lowest_empty_state_percent": {"Mn 3d": 54, "F 2p": 29, "Cu 3d": 10, "Ba 5d": 1, "the rest": 6}, "other_spins_edge_below_the_valence_band_top_eV": 0.08, "other_spins_edge_above_the_conduction_band_bottom_eV": 0.92, "top_and_bottom_have_opposite_spins": false}, "structure": {"cell": {"a": 14.008, "b": 5.175, "c": 14.969, "beta": 89.2}, "sites": [["Ba", "8f", 0.1692, 0.4446, 0.127], ["Cu", "4a", 0, 0, 0], ["Mn", "8f", 0.131, 0.4922, 0.3783], ["F", "8f", 0.0131, 0.4404, 0.8431], ["F", "8f", 0.0608, 0.0491, 0.1056], ["F", "8f", 0.0842, 0.3192, 0.4773], ["F", "8f", 0.1407, 0.2121, 0.3098], ["F", "8f", 0.1335, 0.2174, 0.9487], ["F", "8f", 0.1837, 0.3207, 0.7878], ["F", "8f", 0.2506, 0.4302, 0.4199]], "relaxed_in": "r²SCAN+U (U = 3 eV on Cu and 1.7 eV on Mn)", "starting_structure": "a calculated one from the Materials Project"}, "ground_state": {"method": "r²SCAN+U", "program": "our DFT code", "energy_above_hull_meV_per_atom": 58, "magnetic_order": "ferrimagnetic", "kind_of_order_is_decided_in_this_method": false}, "notes_on_the_results": {"notes": ["The highest energy at which Ba 5p holds most of the states is −9.34 eV, and the next band begins 3.55 eV above that.", "The remaining notes are on the crystal's structure and ground state.", "The magnetic order is undecided, since the lowest states are too close to rank with confidence.", "The electrons with a U may settle in several states, and this is the lowest that a search found in this cell."]}, "run_times": {"this_property": ["Our DFT code, r²SCAN+U single point with density of states, 2 runs (38 atoms, 75 k-points, 576-point k-mesh for the density of states, spin-polarised): 5.9 to 6.2 min each on 16 vCPUs (AMD EPYC).", "Of these, the runs added for the analysis of the shells (methods run: r²SCAN+U) used 99 vCPU-minutes.", "Of these, the runs added for the analysis of the band edges (methods run: r²SCAN+U) used 95 vCPU-minutes.", "A calculation may also rest on runs that weren't added for it."]}}